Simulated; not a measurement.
{"material": "amorphous Hf₄₅Si₃₂Al₂₃ oxide", "family": "amorphous high-κ oxides", "design": {"base": "Hf", "second": "Al", "second_percent": 23, "third": "Si", "third_percent": 32, "fourth": null, "fourth_percent": 0, "nitrogen": 0}, "nominal_atomic_percent": {"Al": 7.97, "Hf": 15.6, "O": 65.34, "Si": 11.09}, "method": "One cell of this glass, which learned potentials quenched from the melt and DFT then relaxed. One cell's values scatter about the glass's. Springs kept the hot anions from pairing. So fast a quench leaves more disorder than a real glass has, and the composition may really crystallise or unmix. VASP then calculated the cells in r²SCAN+rVV10 at one k-point, without spin. A cell counts as relaxed if no force is over 0.15 eV/Å. A learned potential proposes how the ions follow a strain or a field, and directions in which it slides are pinned. That can leave one cell's modulus a fifth too high. The moduli are Voigt's averages, an upper bound. Neighbours are counted within 1.32 times the cation's usual distance to its three nearest anions, and their means are over the cations. The mean bond length averages each kind of bond's median. The formation energy is from the elements' crystals and molecules, whose runs had their own cutoff and k-meshes, with no correction. The electrons' responses are plain r²SCAN's. The spectrum is of independent electrons on a finer mesh, with the empty bands raised by HSE06's shift. Tauc's line is fitted where α is 30,000 to 200,000 per cm, and no gap is given where it ends well below the cells' lowest transitions. The index is at 633 nm, from ε∞ in a finite field, with that spectrum's dispersion.", "check_against_measurements": {"summary": "Against measurements on dense films and bulk glasses of oxides and oxynitrides, this method's mean error, and its root-mean-square error in a change, were: density 1% low and 5% (45 cases); Young's modulus 18% low and 21% (29 cases); index 1% high and 3% (34 cases); dielectric constant κ 3% low and 37% (76 cases); Tauc gap 13% low and 23% (31 cases, and 1 with no value). Over amorphous materials of all sorts, they were 1% high and 2% for 50 bond lengths, and 1% high and 13% for 53 coordination numbers. No formation energy or thermal conductivity was compared.", "properties": {"density": {"bar": "met", "least_change_taken_as_resolved": "12%"}, "Young's modulus": {"bar": "missed, with an error in a change of 21% (23% among films), against a bar of 11% and 64% for predicting no change", "least_change_taken_as_resolved": "26%"}, "refractive index": {"bar": "missed, with an error in a change of 4.1% among films, against a bar of 3.5% and 19% for predicting no change", "least_change_taken_as_resolved": "7%"}, "dielectric constant κ": {"bar": "missed, with an error in a change of 37% (45% among films), against a bar of 15% and 90% for predicting no change", "least_change_taken_as_resolved": "57%"}, "Tauc gap": {"bar": "missed, with an error in a change of 23%, against a bar of 9% and 39% for predicting no change", "least_change_taken_as_resolved": "26%"}, "mean bond length": {"bar": "missed, with an error in a change of 2.7% among films, against a bar of 2% and 22% for predicting no change", "least_change_taken_as_resolved": "4%"}, "mean coordination number": {"bar": "missed, with an error in a change of 13% (15% among films), against a bar of 10% and 69% for predicting no change", "least_change_taken_as_resolved": "17%"}}}, "atoms_in_the_cell": {"Al": 8, "Hf": 15, "O": 64, "Si": 11}, "density_g_per_cm3": 5.338, "youngs_modulus_gpa": 76.388, "mean_coordination": 5.0, "mean_bond_length_angstrom": 1.909, "formation_energy_ev_per_atom": -3.287, "bulk_modulus_gpa": 59.702, "shear_modulus_gpa": 29.683, "failures": [], "structure_from_the_learned_potential": {"cubic_cell_side_angstrom": 11.019, "positions_angstrom": {"Al": [[10.767, 0.6, 1.563], [2.19, 5.32, 6.256], [8.484, 7.695, 2.521], [6.214, 10.388, 6.825], [8.131, 5.588, 5.155], [4.003, 5.684, 0.5], [5.055, 4.989, 4.79], [7.831, 10.27, 1.244]], "Hf": [[6.053, 1.618, 9.687], [1.166, 10.637, 9.557], [8.378, 0.09, 4.088], [6.03, 3.338, 1.72], [7.465, 2.834, 6.24], [9.757, 3.783, 2.44], [3.712, 2.279, 4.499], [5.659, 7.102, 7.739], [6.739, 8.2, 4.853], [2.824, 7.736, 10.069], [3.753, 0.269, 0.278], [3.854, 7.879, 2.803], [0.714, 6.511, 1.67], [4.748, 3.98, 7.743], [2.202, 2.549, 8.913]], "O": [[7.091, 10.881, 8.286], [1.474, 8.774, 8.512], [2.557, 1.182, 5.649], [4.801, 3.268, 5.872], [6.36, 2.617, 7.903], [5.642, 5.045, 0.578], [4.943, 0.02, 9.837], [2.771, 9.635, 6.335], [0.754, 4.737, 2.825], [0.154, 10.664, 0.17], [9.226, 10.88, 2.059], [2.684, 9.701, 10.612], [5.66, 8.721, 6.636], [4.819, 0.351, 6.621], [2.199, 1.244, 10.561], [7.02, 3.369, 10.529], [0.487, 5.069, 6.22], [4.053, 7.428, 0.868], [10.108, 0.191, 5.047], [7.404, 10.049, 5.577], [2.901, 4.776, 4.609], [6.778, 4.503, 5.18], [7.634, 8.422, 0.955], [9.498, 2.049, 3.462], [8.081, 9.083, 3.487], [10.029, 7.255, 2.029], [4.677, 0.898, 3.589], [1.957, 7.555, 2.864], [7.755, 6.67, 3.745], [6.648, 10.912, 2.367], [9.653, 0.05, 8.94], [3.01, 5.183, 1.836], [5.237, 1.774, 0.707], [7.352, 6.852, 6.299], [7.827, 6.16, 10.58], [3.542, 5.82, 9.88], [7.851, 3.769, 2.135], [2.525, 2.794, 2.997], [5.161, 9.234, 3.9], [10.593, 2.334, 1.029], [1.079, 3.664, 10.08], [10.248, 4.721, 0.623], [6.141, 7.846, 9.596], [0.132, 2.745, 5.181], [7.633, 0.056, 10.692], [0.489, 1.487, 8.379], [5.027, 3.811, 3.318], [4.674, 5.719, 6.584], [8.986, 4.326, 6.382], [4.982, 6.677, 3.988], [3.774, 7.916, 8.207], [9.643, 4.864, 4.219], [6.131, 5.218, 8.808], [1.209, 7.076, 10.91], [0.697, 0.829, 3.052], [2.684, 0.512, 8.188], [7.236, 1.538, 4.854], [4.249, 2.726, 9.297], [8.989, 1.905, 7.216], [2.692, 4.021, 7.49], [9.653, 2.771, 9.648], [2.158, 7.052, 6.399], [4.12, 9.996, 1.872], [8.512, 8.793, 9.584]], "Si": [[7.513, 7.773, 10.414], [10.825, 1.409, 4.262], [9.898, 1.65, 8.476], [2.481, 8.34, 7.253], [2.32, 4.37, 3.07], [10.676, 3.404, 10.774], [8.235, 10.38, 9.323], [5.191, 10.568, 2.965], [6.749, 4.944, 10.293], [10.412, 4.177, 5.551], [3.217, 0.144, 6.705]]}}, "structure_relaxed_by_dft": {"cubic_cell_side_angstrom": 10.955, "positions_angstrom": {"Al": [[10.737, 0.584, 1.561], [2.181, 5.273, 6.231], [8.424, 7.648, 2.509], [6.185, 10.338, 6.791], [8.113, 5.574, 5.17], [4.002, 5.669, 0.482], [5.042, 5.001, 4.769], [7.795, 10.201, 1.273]], "Hf": [[6.032, 1.57, 9.648], [1.098, 10.558, 9.46], [8.358, 0.093, 4.078], [5.992, 3.269, 1.742], [7.348, 2.826, 6.172], [9.708, 3.759, 2.445], [3.678, 2.327, 4.493], [5.638, 7.056, 7.701], [6.684, 8.159, 4.828], [2.81, 7.692, 9.971], [3.684, 0.267, 0.255], [3.831, 7.894, 2.766], [0.722, 6.501, 1.646], [4.728, 3.954, 7.752], [2.175, 2.518, 8.852]], "O": [[7.061, 10.803, 8.256], [1.435, 8.714, 8.408], [2.514, 1.21, 5.623], [4.85, 3.231, 5.865], [6.322, 2.589, 7.893], [5.614, 4.993, 0.6], [4.898, 10.941, 9.765], [2.746, 9.59, 6.233], [0.743, 4.74, 2.815], [0.139, 10.562, 0.174], [9.194, 10.821, 2.068], [2.633, 9.631, 10.529], [5.624, 8.679, 6.592], [4.79, 0.365, 6.574], [2.117, 1.228, 10.487], [6.996, 3.306, 10.515], [0.475, 5.038, 6.244], [4.048, 7.415, 0.835], [10.09, 0.165, 5.055], [7.389, 9.996, 5.562], [2.884, 4.708, 4.59], [6.752, 4.51, 5.127], [7.568, 8.369, 0.964], [9.483, 2.025, 3.468], [7.994, 9.056, 3.428], [9.961, 7.22, 1.997], [4.628, 0.948, 3.566], [1.937, 7.59, 2.822], [7.739, 6.648, 3.764], [6.602, 10.901, 2.34], [9.629, 0.021, 8.865], [2.974, 5.211, 1.813], [5.17, 1.736, 0.702], [7.311, 6.815, 6.307], [7.803, 6.105, 10.553], [3.592, 5.781, 9.774], [7.797, 3.735, 2.167], [2.524, 2.78, 2.927], [5.133, 9.232, 3.892], [10.544, 2.308, 1.03], [1.05, 3.651, 9.998], [10.152, 4.681, 0.619], [6.103, 7.8, 9.557], [0.172, 2.729, 5.176], [7.624, 0.044, 10.648], [0.474, 1.495, 8.255], [4.98, 3.836, 3.305], [4.641, 5.68, 6.553], [8.915, 4.281, 6.383], [4.965, 6.689, 3.975], [3.75, 7.895, 8.119], [9.599, 4.834, 4.226], [6.131, 5.171, 8.778], [1.207, 6.994, 10.799], [0.742, 0.796, 3.046], [2.651, 0.474, 8.145], [7.168, 1.539, 4.766], [4.209, 2.694, 9.275], [8.881, 1.857, 7.132], [2.682, 3.972, 7.43], [9.571, 2.717, 9.581], [2.152, 7.007, 6.305], [4.071, 9.959, 1.867], [8.491, 8.708, 9.534]], "Si": [[7.477, 7.708, 10.372], [10.816, 1.378, 4.268], [9.82, 1.63, 8.375], [2.455, 8.299, 7.159], [2.306, 4.351, 3.029], [10.591, 3.369, 10.704], [8.212, 10.295, 9.279], [5.151, 10.558, 2.948], [6.733, 4.884, 10.27], [10.349, 4.138, 5.563], [3.188, 0.15, 6.651]]}}, "run_times": ["melt and quench on the learned potential PET-MAD-S 1.6 (with VASP's single points, to correct its pressure), 6 runs (98 to 101 atoms): 3,111 to 9,680 s each on 4 vCPUs (AMD EPYC, Intel Xeon).", "r²SCAN+rVV10 relaxation in VASP, 6 runs (98 to 101 atoms): 204 to 615 s each on 16 vCPUs (AMD EPYC, Intel Xeon).", "r²SCAN response to a field in VASP, 4 runs (98 to 101 atoms): 1,022 to 1,532 s each on 16 vCPUs (AMD EPYC, Intel Xeon).", "r²SCAN+rVV10 force constants in VASP, 4 runs (98 to 101 atoms): 485 to 759 s each on 16 vCPUs (AMD EPYC, Intel Xeon).", "r²SCAN+rVV10 elastic constants in VASP, 6 runs (98 to 101 atoms): 823 to 1,363 s each on 16 vCPUs (AMD EPYC, Intel Xeon).", "HSE06 levels in VASP, 4 runs (98 to 101 atoms): 145 to 221 s each on 16 vCPUs (AMD EPYC, Intel Xeon).", "r²SCAN optical spectrum in VASP, 4 runs (98 to 101 atoms): 382 to 922 s each on 16 vCPUs (AMD EPYC, Intel Xeon)."]}